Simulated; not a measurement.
{"formula": "Y2O2Te", "space_group": "Fddd", "property": "orbital make-up of the electronic states", "method": {"name": "r²SCAN, with Löwdin's projections of the states", "program": "our DFT code", "known_error": "In our tests on 61 crystals, our DFT code and VASP agreed within 0.05 eV on a centre and 1 point on a share nine times in ten, but another choice of orbitals often changes a share by 10 to 60% of itself, and typically moves a centre by 0.1 eV, or by 0.3 for an early metal's d and 0.7 for a metal's p."}, "notes": ["Our DFT code projects the states on free atoms' orbitals, made orthogonal by Löwdin's method, and our own script averages over energy, so counts and shares are approximate.", "A shell's centre is the mean energy of the middle 80% of its filled states, over all its element's atoms, and its marks are the means around their 10% and 90% points. Its count includes its share of the bonds, so a formally empty shell has one too.", "What a shell has below the lowest energy that is counted, as in the 2s bands of N, O and F, is left out, so its count can be short.", "Energies are from the valence-band top, and states are counted down to −12 eV, or −17 for Te 5s. A shell may have gaps between its marks, so its centre is a mean and needn't be a level. Weight in a distant band can pull a mark far out, and the centre too.", "The shares of the highest filled and the lowest empty state are means over any states that are degenerate with them. Those within 0.3 eV can differ, since a flatter band nearby can outweigh that state.", "The rest of the states lies in shells that aren't named, such as most elements' outer s, or in no orbital, as between the atoms. Most metals' empty p shells aren't projected on, so their neighbours' counts and shares take in part of that weight.", "The d shell of Y is wide enough to take in part of the neighbours' states, so its weight in the filled states can be too high.", "These states are calculated without spin–orbit coupling, which would split Te 5p.", "The remaining notes are on the crystal's structure and ground state.", "The gap in r²SCAN is typically 20 to 30% too narrow, by our tests.", "With spin–orbit coupling a gap in r²SCAN is usually too narrow, so it needn't be nearer the real one than the gap without."], "caution": "The crystal's structure or ground state is in some doubt; see the notes after the results.", "structure": {"origin_choice": 2, "cell": {"a": 7.129, "b": 10.046, "c": 10.552}, "sites": [["Y", "16f", 0.125, 0.4454, 0.125], ["O", "16g", 0.125, 0.125, 0.4929], ["Te", "8a", 0.125, 0.125, 0.125]], "relaxed_in": "r²SCAN", "starting_structure": "a calculated one from the Alexandria database"}, "values": {"filled_shells": {"Y 4d": {"electrons_per_atom": 1.4, "centre_eV": -3.76, "lower_mark_eV": -6.8, "upper_mark_eV": -1.3}, "O 2p": {"electrons_per_atom": 4.9, "centre_eV": -3.86, "lower_mark_eV": -4.8, "upper_mark_eV": -2.4}, "Te 5s": {"electrons_per_atom": 1.7, "centre_eV": -10.42, "lower_mark_eV": -10.7, "upper_mark_eV": -9.1}, "Te 5p": {"electrons_per_atom": 4.7, "centre_eV": -1.75, "lower_mark_eV": -4.0, "upper_mark_eV": -0.6}}, "shares_within_0.3_eV_of_the_valence_band_top_percent": {"Te 5p": 73, "O 2p": 19, "Y 4d": 6, "the rest": 3}, "shares_within_0.3_eV_of_the_conduction_band_bottom_percent": {"Y 4d": 85, "O 2p": 7, "Te 5p": 1, "Te 5s": 1, "the rest": 7}, "shares_of_the_highest_filled_state_percent": {"Te 5p": 72, "O 2p": 21, "Y 4d": 4, "the rest": 3}, "shares_of_the_lowest_empty_state_percent": {"Y 4d": 87, "O 2p": 7, "Te 5s": 1, "the rest": 6}}, "ground_state": {"method": "r²SCAN", "program": "our DFT code", "energy_above_hull_meV_per_atom": 71, "magnetic_order": "none"}, "notes_on_the_results": {"notes": ["The remaining notes are on the crystal's structure and ground state.", "The crystal lies 71 meV per atom above another structure of this formula, one from the Materials Project in space group I4/mmm."]}, "run_times": {"this_property": ["Our DFT code, r²SCAN single point with density of states (10 atoms, 5×5×5 k-mesh, 11×11×11 k-mesh for the density of states): 16 s on 16 vCPUs (AMD EPYC)."]}}